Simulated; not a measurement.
{"formula": "CsYMnTe3", "space_group": "Cmcm", "property": "band gap", "method": {"name": "HSE06, without phonons or spin–orbit coupling, but for the values that name the coupling", "program": "dft", "known_error": "In our tests on eight chalcogenides of divalent manganese, HSE06 missed the measured gap by 0.3 eV on average, and was about 1 eV too narrow in the one oxide."}, "notes": ["Whether the gap is direct is judged in the zone of the magnetic cell, which is twice as large as the crystal's primitive cell and folds its bands.", "That is with the moments along c, and is only an estimate, since a magnet's band edges may be other states in the two methods.", "The remaining notes are on the crystal's structure and ground state.", "r²SCAN+rVV10 can choose the wrong magnetic order, or give one to a crystal that really has none."], "caution": "The crystal's structure or ground state is in some doubt; see the notes after the results.", "structure": {"cell": {"a": 4.428, "b": 16.717, "c": 11.709}, "sites": [["Cs", "4c", 0, 0.2564, 0.25], ["Y", "4a", 0, 0, 0], ["Mn", "4c", 0, 0.5398, 0.25], ["Te", "4c", 0, 0.9417, 0.25], ["Te", "8f", 0, 0.3762, 0.5539]], "relaxed_in": "r²SCAN+rVV10", "starting_structure": "a calculated one, made by putting other elements into a structure from the Materials Project or the Crystallography Open Database and relaxing it with the learned potential PET-OMat"}, "values": {"band_gap_eV": 2.23, "gap_type": "indirect", "least_direct_gap_eV": 2.31, "band_gap_with_spin_orbit_eV": 2.05}, "ground_state": {"method": "r²SCAN+rVV10", "program": "dft", "energy_above_hull_meV_per_atom": 0, "band_gap_eV": 1.75, "band_gap_with_spin_orbit_eV": 1.57, "magnetic_order": "antiferromagnetic"}, "notes_on_the_results": {"notes": ["The gap with spin–orbit coupling is HSE06's, less the 0.18 eV that the coupling takes from the gap in r²SCAN+rVV10 on this structure.", "The remaining notes are on the crystal's structure and ground state.", "The ground state's band edges weren't searched for again with spin–orbit coupling, so its gap with that may be too wide."]}, "run_times": {"this_property": ["HSE06 single point with band energies (24 atoms, 8 k-points, bands at 6 k-points, spin-polarised): 2.2 min on 32 vCPUs (Intel Xeon).", "PBEsol+U single point (24 atoms, 4 k-points, spin-polarised): 28 s on 4 vCPUs (Intel Xeon).", "HSE06 single point (24 atoms, 8 k-points, spin-polarised): 69 s on 32 vCPUs (Intel Xeon).", "Together these used 1.8 vCPU-hours."]}}